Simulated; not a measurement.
{"formula": "Cu3Mo2O10", "space_group": "P2_1/c", "property": "refractive index and optical absorption", "method": {"name": "r²SCAN by independent particles, moved to HSE06's gap, without excitons, local fields, phonons or spin–orbit coupling", "program": "dft", "known_error": "We have no test on magnets, and in our tests on 54 other crystals with direct gaps over 1.2 eV, it missed the refractive index measured below the gap by 3% on average."}, "notes": ["HSE06 can hold up moments and open a false gap in a compound of more than divalent copper that is really a metal.", "The onsets share the error of HSE06's gap. We have no test on such magnets, and in our tests on 44 magnetic insulators of 3d metals HSE06 missed the measured gap by 0.7 eV on average.", "Coordinates of k are in the reciprocal axes of the conventional cell.", "The remaining notes are on the crystal's structure and ground state.", "r²SCAN can choose the wrong magnetic order, or give one to a crystal that really has none."], "caution": "Some of these results are doubtful; see the notes after them.", "structure": {"cell": {"a": 5.393, "b": 13.6, "c": 7.559, "beta": 131.73}, "sites": [["Cu", "2a", 0, 0, 0], ["Cu", "4e", 0.3392, 0.0702, 0.5388], ["Mo", "4e", 0.4766, 0.6535, 0.4266], ["O", "4e", 0.0961, 0.6141, 0.1485], ["O", "4e", 0.1831, 0.1229, 0.056], ["O", "4e", 0.2476, 0.5181, 0.8154], ["O", "4e", 0.4696, 0.0928, 0.8413], ["O", "4e", 0.4779, 0.7213, 0.9566]], "relaxed_in": "r²SCAN", "starting_structure": "a calculated one from the Alexandria database"}, "values": {"refractive_index_at_long_wavelengths": 2.66, "electronic_permittivity": 7.07, "refractive_index_at_589_nm": 2.33, "refractive_index_at_589_nm_by_polarisation": {"at 22° from c": 2.19, "along b": 2.41, "at 20° from a": 2.51}, "birefringence_at_long_wavelengths": 0.6, "birefringence_at_589_nm": 0.324, "abbe_number": null, "onset_of_direct_absorption_at_1_per_μm_eV": 1.34, "onset_above_band_gap_eV": 0.44, "onset_of_direct_absorption_at_10_per_μm_eV": 1.44, "direct_absorption_at_589_nm_per_μm": 17, "efficiency_of_an_ideal_solar_cell_0.5_μm_thick_by_direct_absorption_percent": 19.5}, "ground_state": {"method": "r²SCAN", "program": "dft", "energy_above_hull_meV_per_atom": 65, "magnetic_order": "ferromagnetic", "kind_of_order_is_decided_in_this_method": false}, "notes_on_the_results": {"notes": ["Every transition is moved up by 0.81 eV, which makes the least direct gap 1.27 eV, as in HSE06. The band gap in HSE06 is 0.90 eV, and without phonons nothing is absorbed between the two.", "The transition across r²SCAN's least direct gap, at the zone-boundary point k = (0.5, 0, 0), is forbidden or nearly so: its Kane energy 2|p|²/m is under 0.01 eV. No transition at that point up to 3.0 eV higher has a mean Kane energy of 1 eV.", "The polarisations' onsets lie close together: their spread, from where one reaches 1 per μm to where all do, is 0.05 eV.", "Up to 8 eV, the mean ε₂, smoothed, has 5 peaks, of which the lowest in energy and the most prominent are 6.0 at 1.5 eV, 4.8 at 2.6 eV, 5.8 at 5.7 eV and 5.3 at 7.6 eV.", "Light of 589 nm lies above the direct gap, so the index there is the real part of a complex one, which we haven't tested and which can change fast with the wavelength. The mean index doesn't rise from 656 nm to 486, where it is 2.82 and 2.62, so it has no Abbe number.", "Sunlight (AM1.5G) offers 52.1 mA/cm² above the band gap of 0.90 eV, of which a film 500 nm thick on a mirror, with no reflection at its front, absorbs 35.2 by direct transitions. With only the radiative loss of a perfect absorber with that gap, a film's efficiency would be 19.5%. With so indirect a gap a real film also absorbs with a phonon's help, as silicon does, and could be far more efficient. That is as uncertain as the absorption near the edge.", "The shift exceeds the gap that it corrects, so the strength of the absorption near the edge is uncertain. Where that absorption is strong, the index is uncertain too, even at long wavelengths. In a magnet one shift for all transitions is crude, and those within an ion's own shell, which colour many such crystals, are missing.", "The remaining notes are on the crystal's structure and ground state.", "The magnetic order is undecided, since the lowest states are too close to rank with confidence.", "The gap depends on the order: in r²SCAN and on the same k-points, another state, with opposed spins and no net moment, has a gap that is 0.15 eV wider.", "In r²SCAN, a gap as narrow as this crystal's is often half the real one, or less."]}, "run_times": {"this_property": ["HSE06 single point with band energies (30 atoms, 16 k-points, bands at 5 k-points, spin-polarised): 2.1 min on 16 vCPUs (AMD EPYC).", "PBEsol+U single point, 2 runs (30 atoms, 8 k-points, spin-polarised): 15 to 17 s each on 4 vCPUs (AMD EPYC).", "PBEsol+U search for the lowest filling of the orbitals (30 atoms, 8 k-points, spin-polarised, light settings): 8.8 min on 4 vCPUs (AMD EPYC).", "HSE06 single point with band energies (30 atoms, 16 k-points, bands at 5 k-points, spin-polarised): 13 min on 16 vCPUs (AMD EPYC).", "r²SCAN single point with independent-particle optics, 2 runs (30 atoms, 120 k-points, spin-polarised): 2.1 min (1 k-point for the optics, 55 empty bands) and 45 min (109 empty bands) on 16 vCPUs (AMD EPYC).", "Together these used 17 vCPU-hours."]}}